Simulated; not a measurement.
{"formula": "LiTlBr4", "space_group": "I-4", "property": "refractive index and optical absorption", "method": {"name": "r²SCAN+rVV10 by independent particles, moved to HSE06's gap, without excitons, local fields, phonons or spin–orbit coupling", "program": "dft", "known_error": "In our tests on 54 crystals with direct gaps over 1.2 eV, it missed the refractive index measured below the gap by 3% on average, while Abbe numbers were about a quarter too high, and absorption near the edge was often only half the measured."}, "notes": ["The onsets share the error of HSE06's gap. In our tests on 150 semiconductors to which it gave 1 to 4 eV, HSE06 missed the measured gap by 0.3 eV on average, and was up to about 1 eV too narrow in ionic ones.", "The remaining notes are on the crystal's structure and ground state.", "The gap of a halide in r²SCAN+rVV10 is typically 25 to 35% too narrow, by our tests.", "With spin–orbit coupling a gap in r²SCAN+rVV10 is usually too narrow, so it needn't be nearer the real one than the gap without."], "caution": "Some of these results are doubtful; see the notes after them.", "structure": {"cell": {"a": 5.722, "c": 11.48}, "sites": [["Li", "2a", 0, 0, 0], ["Tl", "2c", 0, 0.5, 0.25], ["Br", "8g", 0.2712, 0.2455, 0.1196]], "relaxed_in": "r²SCAN+rVV10", "starting_structure": "a calculated one from the Alexandria database"}, "values": {"refractive_index_at_long_wavelengths": 2.0, "electronic_permittivity": 3.98, "refractive_index_at_589_nm": 2.13, "birefringence_at_long_wavelengths": 0.001, "birefringence_at_589_nm": 0.0, "abbe_number": 7.8, "onset_of_direct_absorption_at_1_per_μm_eV": 2.84, "onset_above_band_gap_eV": 0.01, "onset_of_direct_absorption_at_10_per_μm_eV": 3.23, "direct_absorption_at_589_nm_per_μm": 0, "efficiency_of_an_ideal_solar_cell_0.5_μm_thick_by_direct_absorption_percent": 6.5}, "ground_state": {"method": "r²SCAN+rVV10", "program": "dft", "energy_above_hull_meV_per_atom": 25, "magnetic_order": "none"}, "notes_on_the_results": {"notes": ["Every transition is moved up by 0.75 eV, which makes the least direct gap 2.83 eV, as in HSE06. That is also its band gap.", "The transition across r²SCAN+rVV10's least direct gap, at Γ, is allowed: its Kane energy 2|p|²/m is 3.26 eV, as a mean over polarisations (3.2 across c and 3.3 along c). That is summed over the 3 transitions within about 0.03 eV of the lowest.", "Up to 10 eV, the mean ε₂, smoothed by 0.1 eV, has peaks of 3.8 at 3.5 eV, 2.8 at 5.3 eV and 5.2 at 8.4 eV.", "Sunlight (AM1.5G) offers 2.9 mA/cm² above the band gap of 2.83 eV, of which a film 500 nm thick on a mirror, with no reflection at its front, absorbs 2.8. With only the radiative loss of a perfect absorber with that gap, a film's efficiency would be 6.5%.", "Spin–orbit coupling, which is left out, narrows the least direct gap by 0.15 eV, and may move the onsets by as much. The Abbe number would be lower, with the edge so near to blue light.", "The remaining notes are on the crystal's structure and ground state.", "Another structure of this formula, one built by analogy with a form of LiGaBr₄, in space group P2_1/c, lies 6 meV per atom below the crystal."]}, "run_times": {"this_property": ["HSE06 single point with band energies (6 atoms, 4×4×4 k-mesh, bands at 1 k-point): 11 s on 16 vCPUs (Intel Xeon).", "r²SCAN+rVV10 single point with independent-particle optics (6 atoms, 5×5×5 k-mesh, 56 bands, k·p interpolation between the k-points): 28 s on 4 vCPUs (Intel Xeon).", "r²SCAN+rVV10 single point with independent-particle optics (6 atoms, 5×5×5 k-mesh, 1 k-point for the optics, 13 empty bands): 25 s on 4 vCPUs (Intel Xeon).", "Together these used 6.5 vCPU-minutes."]}}